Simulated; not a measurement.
{"formula": "BaTl2Sb", "space_group": "P4mm", "property": "optical response and colour of a metal", "method": {"name": "r²SCAN+rVV10", "program": "dft", "known_error": "In our tests on 21 metals, its reflectance near 633 nm missed the measured one by 4 percentage points in the median, but by 19 to 28 in copper, TiN and AuAl₂, and in an earlier test by 38 in VN."}, "notes": ["The spectrum is that of independent particles, without local fields or spin–orbit coupling. The free electrons' damping isn't calculated, but taken as 0.1 eV. The transitions between bands are smeared by 0.1 eV, and their lifetimes, which would smooth peaks and dips, are left out.", "A reflectance is a flat surface's at normal incidence, and the colour is that of its mirror reflection in daylight. They and ε are means over polarisations. The film is free-standing and has that mean ε, and the sunlight is AM1.5G. The sphere is far smaller than the wavelength, and a value for a range is a mean over photon energy. The dip is the lowest clear local minimum from 390 to 750 nm, and its place is only rough.", "The lowest plasmon is taken as the first energy at which ε₁ rises through zero with an ε₂ under 2, or under 5 if that zero is sharp. The strongest peak of energy loss can lie far higher."], "values": {"unscreened_plasma_energy_of_free_electrons_eV": 3.01, "least_unscreened_plasma_energy_over_polarisations_eV": 1.24, "polarisation_of_plasmon_and_onset": "across c", "lowest_plasmon_eV": 0.74, "interband_onset_eV": 0.83, "width_of_clear_window_above_plasmon_eV": 0.1, "reflectance_percent": {"450 nm": 58, "550 nm": 49, "633 nm": 49, "650 nm": 48}, "permittivity_at_633_nm": {"ε1": 11, "ε2": 20}, "dip_in_reflectance": {"wavelength_nm": 670, "reflectance_percent": 47}, "interband_ε2": {"0.5 eV": 0.03, "0.75 eV": 0.27, "1 eV": 2.5, "1.25 eV": 10, "1.5 eV": 24, "2 eV": 20, "3 eV": 17, "5 eV": 6.5}, "colour_CIELAB": {"L*": 76, "a*": 4, "b*": -8, "C*": 8}, "sunlight_absorbed_by_an_opaque_piece_percent": 51, "daylight_through_a_10_nm_film_percent": 23, "width_of_hyperbolic_range_eV": 0.34, "absorption_of_a_small_sphere_in_water_um2_per_um3": {"400 to 700 nm": 10, "700 to 1350 nm": 2.7}, "mean_interband_ε2_from_800_to_2500_nm": 7.3}, "structure": {"cell": {"a": 4.725, "c": 6.129}, "sites": [["Ba", "1a", 0, 0, 0], ["Tl", "2c", 0.5, 0, 0.4632], ["Sb", "1b", 0.5, 0.5, 0.8177]], "relaxed_in": "r²SCAN+rVV10", "starting_structure": "a calculated one from the Alexandria database"}, "ground_state": {"method": "r²SCAN+rVV10", "program": "dft", "energy_above_hull_meV_per_atom": 0, "magnetic_order": "none"}, "notes_on_the_results": {"notes": ["The free electrons' plasma energy is 3.01 eV (3.6 across c and 1.2 along c). The plasmon is given for light polarised across c, where the crystal conducts best. With the transitions between bands, the lowest plasmon lies at 0.74 eV, where that polarisation's ε₁ rises through zero and ε₂, with the free electrons' part, is 3.5. With such a loss a zero counts only if its width is under a fifth of its energy, and this one's width is 0.09 eV, which depends on the assumed damping. By axis, the lowest plasmons are: 0.74 eV across c and none under 8 eV (a zero at 0.29 eV is too damped) along c.", "Up to 8 eV, the mean ε₂ of the transitions between bands has local peaks of 24 at 1.6 eV and 25 at 2.7 eV. For light polarised across c, the ε₂ of the transitions between bands first reaches 1 at 0.83 eV. It stays under 1 from the plasmon up to 0.83 eV, which is a clear window of 0.10 eV, less than the transitions are smeared by.", "At 633 nm, by axis, ε is 8.3 + 24i across c and 15 + 12i along c. Depending on the polarisation, it reflects 52% across c and 42% along c, a contrast of 10 points.", "Between 0.5 and 5 eV, a small sphere of it in water absorbs with its most prominent peak at 0.70 eV, where its cross-section for each volume is 13 μm² per μm³ and ε is −2.9 + 3.8i for the polarisation that absorbs most. By 5 eV that cross-section has risen further, to 77. The sphere's plasmon needs ε₁ near −3.5 and a small ε₂.", "From 0.34 eV to 0.68 eV the crystal is hyperbolic: ε₁ is negative for one polarisation and positive for another, and in both larger in size than ε₂. The loss matters least at 0.44 eV, where ε is −43 + 14i across c and 9.1 + 1.7i along c. Its lower end is set by the positive ε₁, and just beyond it ε is 3.4 + 3.9i along c. Its upper end is set by the negative ε₁, and just beyond it ε is −3.8 + 4.0i across c.", "The remaining notes are on the crystal's structure and ground state.", "Spin–orbit coupling takes the ground state's density of states at the Fermi level from 0.25 to 0.35 per eV per atom."]}, "run_times": {"this_property": ["r²SCAN+rVV10 single point with independent-particle optics (4 atoms, 567 k-points, 68 bands, k·p interpolation between the k-points): 54 s on 4 vCPUs (Intel Xeon)."]}}